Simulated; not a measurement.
{"material": "amorphous SiO₂/largely crystalline HfO₂ with an oxide layer of 50% La and 50% Na", "family": "dipole layers between amorphous silica and largely crystalline hafnia", "design": {"dopant": "Na", "codopant": "La", "share": 50}, "added_cations_1e14_per_cm2": {"La": 3.63, "Na": 3.63}, "method": "Learned potentials made this structure. NEP89 quenched the two films, and PET-MAD relaxed them, and then, with every mass set to 25 u, melted the middle of the stack at 5000 K, held it at 3200 K for 4.5 ps, cooled it to 1400 K in 9 ps and then to 100 K, and relaxed it. r²SCAN at 500 eV (PAW, Γ point, dipole correction) then relaxed it for up to 12 steps, towards 0.12 eV/Å. Atoms tagged 0 stayed where the potentials put them, and those tagged 2 moved as one body. The undoped stacks' and crystalline oxides' values were calculated beforehand in the DFT code, with the same PAW files. A threshold shift is the vacuum step of a blank, which is the same stack with a layer of HfO₂, less this stack's.", "check_against_measurements": "This method missed its check: for six elements, differences between mean shifts were 0.32 V off, where 0.25 was allowed and predicting no change gives 0.44. That supports a large change's direction, and not its size. The other quantities are unchecked. No measured shift was compared for Na.", "limits": "There is no silicon channel, gate metal or fixed charge, and the layer was put at the interface by hand. The potentials have no explicit long-range electrostatics. PET-MAD's energies favour large dipoles more than r²SCAN's do, so it probably exaggerates differences between layers. The slab's free faces can set its gap. The melt's height is fixed by an assumed volume for each oxide, which the added thickness mostly repeats.", "note": "This is one small glass. Its step scatters from glass to glass by 0.6 to 1.2 V, depending on the layer, so only the mean of many is a prediction. A state's shares are as the DFT code divides it among the atoms, and another division would give other shares.", "zero_of_the_shifts": "The blank only adds HfO₂ to HfO₂, which should shift nothing, yet its vacuum step lies 0.26 ± 0.05 V from that of the stack with no layer, for an unknown cause. So the zero of these shifts is unsure by about that much, and those from the blank were mostly more negative than the measured ones.", "threshold_shift_of_all_cells_V": {"mean": -1.167, "standard_error": 0.083, "cells": 125, "mean_from_the_stack_with_no_layer": -0.897}, "r2SCAN": {"vacuum_step_hafnia_less_silica_eV": 0.211, "slab_gap_eV": 3.673, "highest_filled_state_shares": {"O": 0.94, "Si": 0.0, "Hf": 0.05, "La": 0.0, "Na": 0.01}, "lowest_empty_state_shares": {"O": 0.68, "Si": 0.16, "Hf": 0.01, "La": 0.08, "Na": 0.07}, "threshold_shift_V": -2.211, "largest_force_left_eV_per_angstrom": 0.094, "dopants": {"La": {"effective_coordination_number": 4.29, "oxygen_bond_angstrom": 2.356, "share_of_its_oxygens_on_Si": 0.71, "share_of_its_oxygens_on_Hf": 0.41}, "Na": {"effective_coordination_number": 4.24, "oxygen_bond_angstrom": 2.38, "share_of_its_oxygens_on_Si": 0.63, "share_of_its_oxygens_on_Hf": 0.42}}, "Si_O_Si_bridges": 41, "oxygens_on_one_Si": 14, "O_O_bonds": 0}, "HSE06_on_that_structure": {"vacuum_step_hafnia_less_silica_eV": 0.142, "slab_gap_eV": 4.662}, "structure_from_the_learned_potentials": {"cell_angstrom": [10.5, 10.5, 29.0], "elements": "O O O O Si O O Si O O O Si O O Si O O Si O O O O O O O O O O Si O Si O Si O O Si O Si O O O O Si O Si O O Si O O Si Si Si O O Si O O O O O Si Si O Si Si O Si Si Si O O O O O O O O O O O Hf Hf O Hf Hf O O O O O O O O O O O O O Hf O Hf O Hf O O O Hf O O O O Hf O O O O O Hf O Hf O Hf Hf Hf Hf Hf Hf Hf Hf O O O Hf Hf O O Hf O O O Hf O Hf O La O O La Na Na O O O La Na O La Na O", "tags": "1011110101001111001100110100100110001000100101010101011100000001010010011121111122212121112221212222221212111222111122121121111121221222222211121111111111111111", "positions_angstrom": [[1.322, 2.08, 9.831], [8.316, 8.392, 5.532], [4.816, 5.804, 15.012], [0.498, 9.501, 12.434], [1.925, 2.364, 11.318], [8.746, 3.912, 12.692], [6.318, 6.711, 5.353], [3.233, 5.437, 15.271], [1.421, 1.264, 5.607], [6.552, 0.372, 10.576], [6.534, 1.057, 6.032], [5.37, 5.598, 6.045], [4.169, 9.893, 10.256], [4.257, 4.876, 9.492], [9.779, 10.123, 13.367], [0.152, 5.693, 12.046], [9.181, 1.003, 5.673], [1.27, 0.757, 8.904], [10.154, 0.871, 14.274], [0.723, 3.06, 12.145], [0.269, 9.429, 5.808], [5.67, 9.144, 5.84], [9.85, 4.992, 14.838], [3.235, 7.446, 9.194], [2.613, 5.385, 7.648], [5.938, 4.03, 11.239], [7.86, 4.992, 8.209], [8.038, 2.604, 7.39], [4.607, 3.604, 10.467], [3.978, 0.631, 5.808], [2.709, 4.539, 6.264], [8.945, 6.27, 9.982], [3.865, 8.29, 10.49], [3.137, 3.019, 6.561], [5.168, 0.045, 8.105], [8.206, 8.943, 8.432], [1.184, 9.979, 9.902], [0.126, 0.5, 6.191], [1.202, 4.577, 5.672], [2.591, 0.856, 7.977], [2.274, 0.866, 11.916], [9.595, 8.329, 7.854], [6.825, 8.054, 6.114], [5.074, 7.412, 10.965], [2.78, 1.459, 6.476], [4.836, 2.105, 9.729], [8.992, 4.563, 5.87], [8.434, 4.789, 14.113], [10.44, 6.802, 5.879], [3.239, 3.292, 11.325], [10.389, 5.257, 6.352], [1.712, 9.906, 11.472], [3.793, 6.082, 8.489], [8.63, 0.143, 12.204], [9.555, 3.819, 10.227], [7.529, 9.762, 11.347], [3.939, 5.173, 5.376], [8.042, 10.459, 7.867], [7.034, 8.044, 7.743], [0.086, 0.824, 7.803], [4.993, 6.322, 7.446], [9.786, 8.22, 6.238], [7.77, 4.099, 6.86], [8.187, 8.962, 10.051], [9.235, 4.966, 9.079], [5.172, 0.518, 9.653], [6.305, 4.276, 6.201], [5.329, 0.082, 6.482], [10.116, 4.218, 11.786], [7.97, 1.132, 6.755], [10.423, 5.112, 7.987], [2.595, 8.525, 11.528], [2.518, 6.579, 16.213], [1.998, 8.775, 17.887], [5.665, 7.077, 23.593], [9.72, 7.171, 20.004], [6.06, 3.726, 17.739], [10.177, 3.534, 19.94], [4.85, 0.005, 19.92], [9.635, 5.515, 18.023], [8.427, 1.825, 21.83], [1.707, 8.822, 23.219], [4.294, 0.074, 22.12], [4.498, 8.732, 17.922], [9.541, 3.575, 22.119], [5.845, 5.138, 19.571], [5.706, 5.32, 21.637], [1.69, 7.149, 19.729], [7.36, 6.635, 16.584], [1.871, 0.158, 19.543], [8.107, 7.071, 23.645], [2.855, 0.073, 23.643], [3.178, 5.324, 21.831], [4.386, 1.728, 18.053], [0.414, 7.075, 23.591], [4.354, 3.644, 19.948], [5.665, 3.573, 23.594], [0.457, 8.821, 21.634], [2.855, 3.573, 23.647], [1.707, 5.323, 23.219], [8.106, 0.072, 23.643], [6.959, 8.822, 23.22], [1.841, 2.532, 18.158], [1.708, 1.821, 23.219], [7.016, 3.63, 20.038], [0.456, 5.324, 21.633], [9.772, 0.041, 19.892], [0.653, 8.882, 19.429], [4.452, 7.037, 19.984], [3.178, 1.824, 21.83], [8.429, 8.822, 21.83], [8.427, 5.324, 21.829], [8.531, 7.173, 18.279], [7.386, 3.955, 15.046], [7.405, 1.259, 18.593], [9.818, 8.717, 17.827], [8.106, 3.574, 23.646], [5.705, 1.815, 21.637], [3.075, 7.048, 18.202], [0.455, 1.814, 21.635], [5.87, 2.008, 19.474], [7.353, 8.994, 18.465], [6.958, 1.821, 23.221], [5.725, 8.636, 19.52], [3.285, 10.439, 18.06], [0.469, 5.428, 19.5], [3.538, 3.625, 17.988], [8.583, 10.457, 17.725], [4.292, 3.574, 22.123], [0.483, 1.707, 19.417], [2.855, 7.073, 23.644], [5.706, 8.821, 21.636], [3.204, 3.932, 15.994], [9.544, 0.074, 22.118], [6.958, 5.323, 23.221], [3.178, 8.823, 21.83], [0.415, 3.575, 23.589], [4.293, 7.075, 22.12], [5.665, 0.074, 23.592], [0.414, 0.073, 23.591], [7.768, 10.262, 15.929], [6.148, 5.091, 16.281], [2.205, 5.085, 18.552], [9.544, 7.074, 22.118], [10.029, 1.456, 17.563], [0.628, 6.722, 14.18], [6.931, 8.708, 12.375], [7.741, 6.184, 13.619], [1.197, 2.018, 15.828], [8.068, 1.752, 14.921], [0.451, 7.289, 10.238], [4.668, 5.651, 17.801], [6.995, 6.767, 19.506], [2.565, 0.505, 16.303], [7.222, 8.359, 14.815], [8.498, 3.406, 18.293], [2.372, 5.417, 13.923], [6.98, 6.284, 11.35], [7.631, 2.472, 11.141], [9.353, 8.746, 14.12]]}, "structure_after_r2SCAN": {"cell_angstrom": [10.5, 10.5, 29.0], "elements": "O O O O Si O O Si O O O Si O O Si O O Si O O O O O O O O O O Si O Si O Si O O Si O Si O O O O Si O Si O O Si O O Si Si Si O O Si O O O O O Si Si O Si Si O Si Si Si O O O O O O O O O O O Hf Hf O Hf Hf O O O O O O O O O O O O O Hf O Hf O Hf O O O Hf O O O O Hf O O O O O Hf O Hf O Hf Hf Hf Hf Hf Hf Hf Hf O O O Hf Hf O O Hf O O O Hf O Hf O La O O La Na Na O O O La Na O La Na O", "tags": "1011110101001111001100110100100110001000100101010101011100000001010010011121111122212121112221212222221212111222111122121121111121221222222211121111111111111111", "positions_angstrom": [[1.336, 2.074, 9.828], [8.316, 8.392, 5.532], [4.79, 5.587, 14.639], [0.444, 9.44, 12.349], [1.93, 2.345, 11.321], [8.78, 3.934, 12.598], [6.318, 6.711, 5.353], [3.196, 5.289, 14.891], [1.421, 1.264, 5.607], [6.501, 0.38, 10.543], [6.534, 1.057, 6.032], [5.37, 5.598, 6.045], [4.106, 9.912, 10.22], [4.239, 4.877, 9.498], [9.692, 10.053, 13.261], [0.194, 5.706, 11.876], [9.181, 1.003, 5.673], [1.27, 0.757, 8.904], [10.08, 0.83, 14.112], [0.733, 3.058, 12.13], [0.269, 9.429, 5.808], [5.67, 9.144, 5.84], [9.881, 5.115, 14.674], [3.191, 7.465, 9.126], [2.613, 5.385, 7.648], [5.955, 3.968, 11.187], [7.86, 4.992, 8.209], [8.038, 2.604, 7.39], [4.597, 3.584, 10.446], [3.978, 0.631, 5.808], [2.709, 4.539, 6.264], [8.914, 6.271, 9.958], [3.831, 8.298, 10.425], [3.137, 3.019, 6.561], [5.168, 0.045, 8.105], [8.206, 8.943, 8.432], [1.178, 9.967, 9.876], [0.126, 0.5, 6.191], [1.202, 4.577, 5.672], [2.591, 0.856, 7.977], [2.239, 0.838, 11.924], [9.595, 8.329, 7.854], [6.825, 8.054, 6.114], [5.057, 7.41, 10.814], [2.78, 1.459, 6.476], [4.792, 2.114, 9.66], [8.992, 4.563, 5.87], [8.467, 4.819, 14.003], [10.44, 6.802, 5.879], [3.262, 3.241, 11.332], [10.389, 5.257, 6.352], [1.69, 9.881, 11.451], [3.793, 6.082, 8.489], [8.572, 0.113, 12.115], [9.584, 3.796, 10.174], [7.448, 9.747, 11.301], [3.939, 5.173, 5.376], [8.042, 10.459, 7.867], [7.034, 8.044, 7.743], [0.086, 0.824, 7.803], [4.993, 6.322, 7.446], [9.786, 8.22, 6.238], [7.77, 4.099, 6.86], [8.155, 8.951, 10.035], [9.235, 4.966, 9.079], [5.127, 0.532, 9.639], [6.305, 4.276, 6.201], [5.329, 0.082, 6.482], [10.154, 4.229, 11.718], [7.97, 1.132, 6.755], [10.423, 5.112, 7.987], [2.589, 8.513, 11.504], [2.516, 6.473, 15.823], [1.902, 8.64, 17.557], [5.504, 6.954, 23.241], [9.595, 7.054, 19.669], [5.954, 3.605, 17.435], [10.05, 3.415, 19.588], [4.693, -0.121, 19.554], [9.48, 5.397, 17.701], [8.266, 1.702, 21.479], [1.546, 8.699, 22.867], [4.132, -0.049, 21.768], [4.409, 8.612, 17.541], [9.38, 3.453, 21.768], [5.736, 5.012, 19.25], [5.544, 5.197, 21.285], [1.56, 7.014, 19.387], [7.209, 6.566, 16.322], [1.738, 0.03, 19.187], [7.946, 6.949, 23.293], [2.694, -0.05, 23.292], [3.017, 5.201, 21.48], [4.273, 1.622, 17.692], [0.253, 6.952, 23.239], [4.214, 3.538, 19.595], [5.504, 3.45, 23.243], [0.296, 8.699, 21.282], [2.694, 3.45, 23.295], [1.546, 5.2, 22.867], [7.945, -0.05, 23.291], [6.798, 8.699, 22.868], [1.753, 2.408, 17.86], [1.546, 1.698, 22.867], [6.887, 3.504, 19.733], [0.294, 5.201, 21.281], [9.638, -0.08, 19.527], [0.546, 8.756, 19.092], [4.299, 6.93, 19.62], [3.017, 1.702, 21.479], [8.268, 8.7, 21.478], [8.266, 5.201, 21.477], [8.41, 7.073, 17.989], [7.472, 3.91, 14.917], [7.289, 1.15, 18.311], [9.706, 8.597, 17.486], [7.945, 3.452, 23.295], [5.544, 1.692, 21.285], [2.962, 6.916, 17.875], [0.294, 1.691, 21.283], [5.73, 1.888, 19.141], [7.24, 8.89, 18.15], [6.797, 1.698, 22.869], [5.591, 8.514, 19.17], [3.183, 10.317, 17.72], [0.333, 5.303, 19.151], [3.433, 3.518, 17.65], [8.495, 10.365, 17.483], [4.131, 3.452, 21.771], [0.364, 1.597, 19.086], [2.694, 6.95, 23.293], [5.545, 8.698, 21.285], [3.098, 3.801, 15.631], [9.382, -0.049, 21.766], [6.797, 5.2, 22.869], [3.017, 8.7, 21.478], [0.254, 3.452, 23.237], [4.132, 6.952, 21.768], [5.504, -0.049, 23.241], [0.253, -0.049, 23.239], [7.65, 10.251, 15.684], [6.073, 4.986, 15.998], [2.051, 4.974, 18.145], [9.382, 6.951, 21.766], [9.902, 1.394, 17.245], [0.72, 6.8, 13.99], [6.796, 8.709, 12.299], [7.666, 6.146, 13.491], [1.122, 1.948, 15.544], [8.012, 1.733, 14.787], [0.382, 7.332, 10.208], [4.551, 5.52, 17.459], [6.854, 6.662, 19.192], [2.493, 0.37, 15.955], [7.063, 8.354, 14.697], [8.361, 3.288, 17.967], [2.354, 5.346, 13.544], [6.924, 6.227, 11.284], [7.668, 2.443, 11.154], [9.264, 8.678, 13.977]]}, "run_times": ["melt and quench of 2 cells with the learned potential PET-MAD, 64 runs (160 atoms): 2,275 to 6,032 s each on 4 vCPUs (AMD EPYC, Intel Xeon).", "r²SCAN relaxation, 125 runs (160 atoms): 146 to 963 s each on 16 vCPUs (AMD EPYC, Intel Xeon).", "HSE06 single point, 4 runs (160 atoms): 442 to 851 s each on 16 vCPUs (AMD EPYC, Intel Xeon)."]}